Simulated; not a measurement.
{"material": "amorphous Si₀.₉Al₀.₁N₁.₃ on 4H-SiC", "family": "amorphous insulators on GaN and silicon carbide", "design": {"channel": "4H-SiC", "host": "Si", "guest": "Al", "share": 0.1, "nitrogen": 1}, "what": "one cell of amorphous Si₀.₉Al₀.₁N₁.₃", "formula": "Al6N74Si51", "method": "Quenched from the melt with the learned potential PET-MAD, which also gave the vibrations, and relaxed with its cell in r²SCAN (our DFT code). The gap with vibrations is from one snapshot, so its difference from the gap at rest is noisy. A gap is at Γ. It passes over one filled level for every 20 anions, and up to as many empty ones that are spread over fewer than ten atoms. The optical permittivity is from r²SCAN in VASP.", "check_against_measurements": {"summary": "Barriers for holes were compared with 18 photoemission values from three groups, mostly of simple oxides on GaN. A change of insulator within one group's values was 0.63 eV off, against 1.03 eV for predicting no change, but among the metal oxides alone it was hardly better than predicting no change. Barriers for electrons failed the same check (1.6 eV off, no better than no change), and oxynitrides, the interface's own dipole and the other properties are unchecked.", "properties": {"barrier for holes": {"bar": "missed, with an error in a change of 0.63 eV, where 0.5 was allowed and predicting no change gives 1.03", "least_change_taken_as_resolved": "0.65 eV"}}, "failed": {"barrier for electrons": "an error in a change of 1.63 eV, against a bar of 0.50 and 1.60 for predicting no change"}}, "known_limit": "Against 12 measured cases on GaN and SiC, ten of this method's conduction edges were within about 0.8 eV, as often high as low. MgO's was about 3 eV too low, and that of an oxide of Al and Ti 1.5 eV too high. So a change in the barrier for electrons between insulators was no better than predicting none.", "caveats": ["By our own rule, a cell is partly crystallised if its cations' strongest Bragg peak is over half a perfect crystal's. Glassy ones have 0.15 to 0.4 of it, and some lie between.", "The hybrid's gaps of these glasses can miss those of real films by about 2 eV either way. Silica's is 9.9 eV against a measured 8.9 (Afanas'ev and Stesmans, 2000), and MgO's barriers on GaN are 2.3 eV for holes and 0.1 for electrons, against a measured 1.2 and 2.8 (Supardan and colleagues, 2019)."], "quench_ps": 13.8, "partly_crystallised": false, "density_g_cm3": 2.75, "optical_permittivity_zz": 3.895, "gap_ev": {"r2scan": 3.25, "hse06": 4.11, "dielectric_dependent_pbe0": 4.921, "dielectric_dependent_pbe0_with_vibrations": 4.717}, "cations": {"Al": {"anions_around": 3.833, "median_bond_angstrom": 1.868}, "Si": {"anions_around": 3.941, "median_bond_angstrom": 1.738}}, "largest_force_left_ev_angstrom": 0.028, "structure_from_learned_potential": {"lattice_angstrom": [[11.662, 0.0, 0.0], [0.0, 11.662, 0.0], [0.0, 0.0, 11.662]], "sites_fractional": [["Si", 0.0827, 0.0544, 0.7386], ["Si", 0.8826, 0.4416, 0.3465], ["Si", 0.2527, 0.0556, 0.5113], ["N", 0.1735, 0.8414, 0.3023], ["N", 0.8609, 0.2959, 0.3601], ["Al", 0.0189, 0.7342, 0.9962], ["Si", 0.7764, 0.4339, 0.5758], ["Al", 0.2292, 0.9839, 0.2455], ["Si", 0.5341, 0.7107, 0.6948], ["N", 0.106, 0.195, 0.7654], ["N", 0.9979, 0.7923, 0.713], ["Si", 0.7956, 0.6578, 0.4342], ["N", 0.7729, 0.4809, 0.7195], ["N", 0.3198, 0.5353, 0.6809], ["N", 0.7221, 0.2617, 0.8162], ["N", 0.5452, 0.5598, 0.6921], ["N", 0.2592, 0.3302, 0.3844], ["N", 0.093, 0.9628, 0.8585], ["Si", 0.4567, 0.2518, 0.8928], ["N", 0.6762, 0.7217, 0.7445], ["Al", 0.072, 0.6243, 0.5128], ["N", 0.4433, 0.37, 0.5559], ["Si", 0.4466, 0.0483, 0.1606], ["N", 0.2152, 0.5845, 0.0423], ["N", 0.307, 0.9185, 0.5081], ["Si", 0.6887, 0.0508, 0.3022], ["N", 0.6721, 0.7166, 0.488], ["N", 0.8671, 0.4942, 0.2115], ["N", 0.6537, 0.834, 0.9528], ["Si", 0.1085, 0.3353, 0.3717], ["N", 0.4333, 0.7243, 0.5874], ["Si", 0.7663, 0.5191, 0.1024], ["N", 0.0527, 0.6309, 0.8858], ["Si", 0.9663, 0.8995, 0.8213], ["N", 0.347, 0.1679, 0.943], ["Si", 0.3459, 0.6338, 0.0676], ["Si", 0.8418, 0.344, 0.7602], ["Si", 0.2959, 0.6732, 0.6299], ["N", 0.1401, 0.8206, 0.0469], ["N", 0.6332, 0.4982, 0.144], ["Si", 0.2603, 0.2094, 0.2925], ["Si", 0.1842, 0.9402, 0.9737], ["N", 0.5845, 0.1695, 0.6398], ["N", 0.5436, 0.3269, 0.9853], ["Si", 0.1745, 0.7579, 0.1757], ["Si", 0.2584, 0.8054, 0.4177], ["N", 0.3835, 0.9482, 0.2401], ["N", 0.5202, 0.1215, 0.8495], ["N", 0.781, 0.6988, 0.2953], ["Si", 0.9145, 0.7973, 0.5966], ["Si", 0.5437, 0.4036, 0.4459], ["Si", 0.0731, 0.2981, 0.117], ["N", 0.0227, 0.676, 0.1744], ["Al", 0.1246, 0.2219, 0.6128], ["Si", 0.9104, 0.3557, 0.0052], ["Si", 0.6708, 0.3609, 0.9165], ["N", 0.8065, 0.135, 0.5578], ["Si", 0.6679, 0.5698, 0.7768], ["N", 0.509, 0.3376, 0.3158], ["N", 0.0383, 0.4688, 0.3391], ["Si", 0.5529, 0.2076, 0.3016], ["N", 0.702, 0.9946, 0.7561], ["N", 0.6661, 0.3523, 0.5176], ["Si", 0.9043, 0.2397, 0.5028], ["N", 0.8029, 0.8449, 0.1435], ["N", 0.8811, 0.3358, 0.6157], ["Si", 0.7848, 0.795, 0.0058], ["N", 0.3434, 0.1758, 0.5613], ["Si", 0.2541, 0.163, 0.0524], ["Al", 0.5107, 0.4871, 0.2405], ["N", 0.1999, 0.3602, 0.6077], ["Si", 0.0979, 0.2934, 0.8654], ["Si", 0.0978, 0.6865, 0.7597], ["N", 0.902, 0.8293, 0.9285], ["N", 0.6309, 0.1468, 0.4043], ["N", 0.2483, 0.7406, 0.7573], ["Si", 0.6791, 0.8651, 0.491], ["N", 0.9307, 0.7004, 0.4944], ["N", 0.7807, 0.4065, 0.005], ["N", 0.2128, 0.695, 0.5036], ["N", 0.4814, 0.9765, 0.0347], ["Si", 0.1891, 0.4686, 0.7012], ["N", 0.437, 0.3246, 0.7624], ["N", 0.1281, 0.2639, 0.2417], ["N", 0.62, 0.5066, 0.9002], ["N", 0.684, 0.9124, 0.3479], ["N", 0.1974, 0.0337, 0.0865], ["N", 0.813, 0.0869, 0.2452], ["Si", 0.5253, 0.8309, 0.0315], ["Si", 0.3054, 0.3185, 0.5198], ["N", 0.9481, 0.3279, 0.8677], ["N", 0.3122, 0.9391, 0.8872], ["Si", 0.6401, 0.1303, 0.7722], ["Si", 0.4231, 0.8098, 0.2438], ["Si", 0.5434, 0.4767, 0.0275], ["N", 0.574, 0.1028, 0.208], ["N", 0.5236, 0.534, 0.3911], ["N", 0.1447, 0.2517, 0.0032], ["Si", 0.6741, 0.2008, 0.5306], ["Si", 0.4417, 0.8657, 0.5153], ["N", 0.8098, 0.8923, 0.5694], ["N", 0.0959, 0.5759, 0.6607], ["N", 0.1385, 0.059, 0.6019], ["N", 0.5642, 0.9217, 0.5511], ["N", 0.931, 0.2596, 0.1173], ["Si", 0.8714, 0.7154, 0.1824], ["N", 0.8147, 0.5125, 0.455], ["Si", 0.0111, 0.5264, 0.1915], ["Si", 0.4408, 0.4567, 0.6878], ["N", 0.3194, 0.7173, 0.187], ["Si", 0.3571, 0.8048, 0.8484], ["Si", 0.1301, 0.5236, 0.9503], ["N", 0.5582, 0.7922, 0.1749], ["N", 0.035, 0.444, 0.0615], ["Si", 0.455, 0.2339, 0.6415], ["N", 0.3461, 0.1767, 0.1747], ["N", 0.9343, 0.0149, 0.7325], ["Si", 0.4168, 0.0388, 0.9191], ["N", 0.1644, 0.424, 0.8419], ["Si", 0.8144, 0.0151, 0.6525], ["Si", 0.8666, 0.2113, 0.2382], ["Si", 0.6371, 0.8572, 0.8068], ["N", 0.4205, 0.777, 0.387], ["N", 0.0453, 0.2495, 0.4753], ["Al", 0.5206, 0.6684, 0.4558], ["N", 0.4277, 0.5184, 0.1015], ["N", 0.4898, 0.8266, 0.779], ["N", 0.2306, 0.0902, 0.3682], ["N", 0.8192, 0.6503, 0.0548], ["N", 0.4152, 0.7367, 0.9741], ["Si", 0.6948, 0.8135, 0.2409]]}, "structure_after_r2scan": {"lattice_angstrom": [[11.707, -0.192, -0.133], [-0.192, 11.65, 0.22], [-0.133, 0.22, 11.657]], "sites_fractional": [["Si", 0.0831, 0.0541, 0.739], ["Si", 0.8844, 0.4431, 0.3455], ["Si", 0.2549, 0.0551, 0.5133], ["N", 0.1778, 0.8399, 0.2983], ["N", 0.8566, 0.2975, 0.3618], ["Al", 0.017, 0.7283, 0.9962], ["Si", 0.7765, 0.4347, 0.5742], ["Al", 0.2348, 0.9859, 0.245], ["Si", 0.533, 0.7114, 0.6974], ["N", 0.0992, 0.1958, 0.7648], ["N", 0.9997, 0.7902, 0.7142], ["Si", 0.7965, 0.6587, 0.4353], ["N", 0.7727, 0.4826, 0.7165], ["N", 0.3216, 0.5354, 0.684], ["N", 0.7186, 0.2636, 0.8191], ["N", 0.5474, 0.5612, 0.6887], ["N", 0.2575, 0.3304, 0.3846], ["N", 0.095, 0.9601, 0.8574], ["Si", 0.4574, 0.2507, 0.8917], ["N", 0.6744, 0.7253, 0.7486], ["Al", 0.0691, 0.6343, 0.5199], ["N", 0.4444, 0.3748, 0.5558], ["Si", 0.4475, 0.051, 0.1583], ["N", 0.2171, 0.5746, 0.0468], ["N", 0.3115, 0.9196, 0.5071], ["Si", 0.6817, 0.0534, 0.3045], ["N", 0.6748, 0.7135, 0.4886], ["N", 0.8679, 0.4961, 0.2088], ["N", 0.6517, 0.8367, 0.9543], ["Si", 0.1076, 0.3343, 0.3706], ["N", 0.4336, 0.7239, 0.588], ["Si", 0.7659, 0.5165, 0.0998], ["N", 0.0523, 0.6274, 0.8876], ["Si", 0.9681, 0.8948, 0.8196], ["N", 0.3467, 0.1666, 0.9431], ["Si", 0.3459, 0.6334, 0.0687], ["Si", 0.84, 0.3452, 0.7613], ["Si", 0.2962, 0.6732, 0.6316], ["N", 0.143, 0.8141, 0.0423], ["N", 0.6361, 0.4871, 0.1438], ["Si", 0.2586, 0.2119, 0.2928], ["Si", 0.1883, 0.9357, 0.9709], ["N", 0.5823, 0.171, 0.6405], ["N", 0.5428, 0.3253, 0.9853], ["Si", 0.1768, 0.7577, 0.1753], ["Si", 0.262, 0.8064, 0.4165], ["N", 0.3878, 0.9502, 0.2432], ["N", 0.518, 0.1229, 0.8487], ["N", 0.7828, 0.7004, 0.296], ["Si", 0.9147, 0.8018, 0.5975], ["Si", 0.5435, 0.4065, 0.4446], ["Si", 0.0709, 0.2934, 0.1166], ["N", 0.0227, 0.6742, 0.1699], ["Al", 0.1255, 0.2222, 0.6128], ["Si", 0.9082, 0.3545, 0.0049], ["Si", 0.6696, 0.3614, 0.9166], ["N", 0.8022, 0.1366, 0.5602], ["Si", 0.6707, 0.5707, 0.7735], ["N", 0.5057, 0.3392, 0.318], ["N", 0.0396, 0.4654, 0.3329], ["Si", 0.5505, 0.2119, 0.3012], ["N", 0.7003, 0.9972, 0.7575], ["N", 0.6657, 0.3527, 0.5138], ["Si", 0.9008, 0.2434, 0.506], ["N", 0.806, 0.845, 0.1411], ["N", 0.8781, 0.337, 0.618], ["Si", 0.7838, 0.797, 0.0049], ["N", 0.3452, 0.178, 0.5605], ["Si", 0.2532, 0.1617, 0.0507], ["Al", 0.5139, 0.4893, 0.2379], ["N", 0.2044, 0.3605, 0.6085], ["Si", 0.0926, 0.2906, 0.8658], ["Si", 0.099, 0.684, 0.761], ["N", 0.9016, 0.8248, 0.9268], ["N", 0.626, 0.1458, 0.4051], ["N", 0.2494, 0.7376, 0.7568], ["Si", 0.6813, 0.862, 0.4904], ["N", 0.9304, 0.7073, 0.4967], ["N", 0.7824, 0.409, 0.0018], ["N", 0.213, 0.6961, 0.5044], ["N", 0.4811, 0.977, 0.0365], ["Si", 0.1901, 0.4665, 0.7018], ["N", 0.4394, 0.3249, 0.7609], ["N", 0.1254, 0.2624, 0.2435], ["N", 0.6217, 0.5064, 0.8982], ["N", 0.6819, 0.9113, 0.3461], ["N", 0.204, 0.0266, 0.0828], ["N", 0.8069, 0.0886, 0.2511], ["Si", 0.5252, 0.8327, 0.0332], ["Si", 0.3063, 0.3211, 0.52], ["N", 0.9453, 0.3251, 0.8696], ["N", 0.3131, 0.938, 0.8823], ["Si", 0.6392, 0.132, 0.7743], ["Si", 0.4245, 0.8112, 0.2442], ["Si", 0.5439, 0.4743, 0.0256], ["N", 0.5723, 0.113, 0.2058], ["N", 0.5251, 0.538, 0.3869], ["N", 0.1405, 0.2469, 0.0052], ["Si", 0.6706, 0.2006, 0.5303], ["Si", 0.4446, 0.866, 0.5144], ["N", 0.8093, 0.8939, 0.5717], ["N", 0.0962, 0.5744, 0.6635], ["N", 0.1452, 0.0603, 0.6067], ["N", 0.5705, 0.9179, 0.5499], ["N", 0.9274, 0.2579, 0.1195], ["Si", 0.8703, 0.7125, 0.1821], ["N", 0.8211, 0.5135, 0.4529], ["Si", 0.0126, 0.5236, 0.1873], ["Si", 0.4409, 0.458, 0.6855], ["N", 0.3202, 0.7164, 0.1861], ["Si", 0.3578, 0.8053, 0.8467], ["Si", 0.1307, 0.5194, 0.9513], ["N", 0.5586, 0.7937, 0.1774], ["N", 0.0339, 0.4404, 0.0598], ["Si", 0.4558, 0.2355, 0.6429], ["N", 0.3409, 0.1785, 0.1755], ["N", 0.9349, 0.0109, 0.7304], ["Si", 0.4146, 0.0389, 0.9193], ["N", 0.1625, 0.4223, 0.8431], ["Si", 0.8111, 0.0148, 0.6544], ["Si", 0.8629, 0.2136, 0.2423], ["Si", 0.6358, 0.8582, 0.8078], ["N", 0.4193, 0.7778, 0.3886], ["N", 0.0411, 0.2514, 0.4784], ["Al", 0.5199, 0.6677, 0.4582], ["N", 0.4342, 0.5229, 0.0981], ["N", 0.4894, 0.8255, 0.7772], ["N", 0.2319, 0.0884, 0.3684], ["N", 0.8148, 0.6521, 0.0544], ["N", 0.414, 0.7396, 0.975], ["Si", 0.699, 0.816, 0.2403]]}, "run_times": ["r²SCAN and HSE06 on the channel's crystal in our DFT code (8 atoms): 8 s on 16 vCPUs (Intel Xeon).", "melt, quench and vibrations of the glass with PET-MAD, 6 runs (131 atoms): 1,105 to 1,220 s each on 4 vCPUs (Intel Xeon).", "r²SCAN relaxation of the glass in our DFT code, 6 runs (131 atoms): 86 to 969 s each on 16 vCPUs (AMD EPYC, Intel Xeon).", "levels of the glass in our DFT code, once with HSE06 and twice with dielectric-dependent PBE0, 6 runs (131 atoms): 149 to 343 s each on 16 vCPUs (AMD EPYC, Intel Xeon).", "melt and quench of the insulator on the channel with PET-MAD, 10 runs (307 atoms): 644 to 2,231 s each on 16 vCPUs (AMD EPYC, Intel Xeon).", "r²SCAN relaxation of the stack in our DFT code, 10 runs (403 atoms): 124 to 511 s each on 16 vCPUs (AMD EPYC, Intel Xeon)."]}